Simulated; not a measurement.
{"formula": "AuScSnTe3", "space_group": "P2_1/m", "property": "Seebeck coefficient against doping and temperature", "of": {"carriers": "holes"}, "method": {"name": "Boltzmann equation at a constant relaxation time, on r²SCAN's bands with spin–orbit coupling and without rVV10", "program": "The DFT code and BoltzTraP2 26.3.1", "known_error": "In our tests on 18 doped crystals with gaps under 1 eV in r²SCAN, it missed 76 measured coefficients by 24 μV/K in the median, and nine in ten by under 100. Our checks add no k-points between the lines that a note describes, so a value can occasionally be off by several times what they show, above all where many bands cross near an edge, as in a supercell."}, "notes": ["Each mass is that of one parabolic band with as many holes and the same conductivity or Seebeck coefficient. Those are of the holes alone, and count the undoped crystal's own among them.", "The values without an axis are for grains of all orientations side by side. In so low a symmetry the axes are the conductivity's principal ones, which are found anew at each doping and temperature.", "While one sign of carrier conducts, the coefficient depends on how the relaxation time changes with energy, and not on its length. The second set of values has scattering in proportion to the density of states, which in doped crystals missed measurements by more, nearly always falling short, and sometimes had the wrong sign.", "The highest power factor is sought among the dopings of 10¹⁷ to 10²¹ per cm³ that give the coefficient the carriers' own sign, and leave the Fermi level within 0.5 eV of the gap.", "Doping only moves the Fermi level in the static crystal's bands, which is crude at 10²¹ per cm³. Phonon drag and polarons are left out, and whether the crystal can be so doped or so heated isn't calculated.", "The remaining notes are on the crystal's structure and ground state.", "Without spin–orbit coupling, a narrow gap in r²SCAN+rVV10 of a compound of Sb, Te, Hg or Tl can be too wide as well as too narrow."], "caution": "Some of these results are doubtful; see the notes after them.", "structure": {"cell": {"a": 8.104, "b": 4.185, "c": 10.332, "beta": 107.69}, "sites": [["Au", "2e", 0.1063, 0.25, 0.0992], ["Sc", "2e", 0.7151, 0.25, 0.6807], ["Sn", "2e", 0.3014, 0.25, 0.7866], ["Te", "2e", 0.0484, 0.25, 0.343], ["Te", "2e", 0.5667, 0.25, 0.3783], ["Te", "2e", 0.7021, 0.25, 0.9649]], "relaxed_in": "r²SCAN+rVV10", "starting_structure": "a calculated one from the Alexandria database"}, "values": {"net_doping_per_cm3": [1e+18, 1e+19, 1e+20, 1e+21], "seebeck_coefficient_microvolt_per_K": {"300 K": [500, 313, 129, 21], "600 K": [97, 271, 197, 46], "900 K": [52, 92, 203, 71]}, "seebeck_coefficient_with_scattering_by_density_of_states_microvolt_per_K": {"300 K": [446, 269, 90, 22], "600 K": [29, 200, 151, 30], "900 K": [59, 86, 161, 42]}, "seebeck_coefficient_by_axis_microvolt_per_K": {"best conducting": {"300 K": [516, 325, 138, 27], "600 K": [216, 324, 210, 55], "900 K": [167, 194, 230, 81]}, "second": {"300 K": [485, 298, 116, 16], "600 K": [-36, 220, 177, 35], "900 K": [-70, -21, 170, 56]}, "third": {"300 K": [494, 311, 130, 8], "600 K": [106, 219, 197, 26], "900 K": [23, 50, 169, 51]}}, "conductivity_over_relaxation_time_1e18_per_ohm_m_s": {"300 K": [0.086, 0.85, 7.8, 39], "600 K": [0.61, 0.93, 6.4, 37], "900 K": [2.6, 2.8, 5.9, 35]}, "conductivity_over_relaxation_time_by_axis_1e18_per_ohm_m_s": {"best conducting": {"300 K": [0.12, 1.2, 12, 71], "600 K": [0.8, 1.4, 10, 69], "900 K": [3.5, 3.8, 9.6, 65]}, "second": {"300 K": [0.1, 0.97, 8.3, 29], "600 K": [0.74, 0.97, 6.2, 27], "900 K": [3.0, 2.9, 5.3, 25]}, "third": {"300 K": [0.038, 0.37, 3.4, 17], "600 K": [0.31, 0.44, 2.8, 15], "900 K": [1.5, 1.5, 2.7, 14]}}, "undoped_seebeck_coefficient_microvolt_per_K": {"300 K": 73, "600 K": 62, "900 K": 48}, "undoped_seebeck_coefficient_with_scattering_by_density_of_states_microvolt_per_K": {"300 K": -156, "600 K": 1, "900 K": 55}, "undoped_seebeck_coefficient_by_axis_microvolt_per_K": {"best conducting": {"300 K": -96, "600 K": 188, "900 K": 163}, "second": {"300 K": 186, "600 K": -76, "900 K": -75}, "third": {"300 K": 305, "600 K": 85, "900 K": 20}}, "undoped_conductivity_over_relaxation_time_1e18_per_ohm_m_s": {"300 K": 0.014, "600 K": 0.6, "900 K": 2.6}, "undoped_conductivity_over_relaxation_time_by_axis_1e18_per_ohm_m_s": {"best conducting": {"300 K": 0.019, "600 K": 0.76, "900 K": 3.5}, "second": {"300 K": 0.017, "600 K": 0.74, "900 K": 3.0}, "third": {"300 K": 0.0056, "600 K": 0.3, "900 K": 1.5}}, "undoped_carriers_of_each_sign_per_cm3": {"300 K": 8.6e+16, "600 K": 5e+18, "900 K": 2.8e+19}, "fermi_level_below_the_valence_band_top_eV": {"300 K": [-0.09, -0.03, 0.06, 0.26], "600 K": [-0.15, -0.11, 0.02, 0.25], "900 K": [-0.14, -0.13, -0.03, 0.24]}, "conductivity_mass_in_electron_masses": {"300 K": [0.33, 0.33, 0.36, 0.72], "600 K": [0.41, 0.41, 0.44, 0.76], "900 K": [0.51, 0.51, 0.54, 0.81]}, "seebeck_mass_in_electron_masses": {"300 K": [1.1, 1.1, 1.1, 0.71], "600 K": [1.0, 1.0, 1.0, 0.78], "900 K": [0.99, 0.99, 0.98, 0.81]}, "highest_power_factor_over_relaxation_time_1e10_W_per_m_K2_s": {"300 K": 13, "600 K": 26, "900 K": 32}, "doping_at_that_power_factor_per_cm3": {"300 K": 6e+19, "600 K": 1e+20, "900 K": 3e+20}, "seebeck_coefficient_at_that_power_factor_microvolt_per_K": {"300 K": 163, "600 K": 168, "900 K": 159}, "gap_of_these_bands_eV": 0.29}, "ground_state": {"method": "r²SCAN+rVV10", "program": "dft", "energy_above_hull_meV_per_atom": 72, "magnetic_order": "none"}, "notes_on_the_results": {"notes": ["The undoped crystal's own electrons and holes change the coefficient by 10 μV/K or more up to 10¹⁹ per cm³ at 600 K and up to 10²⁰ at 900 K, and the second set's often at heavier doping and lower temperature too. Those values hang on the gap, and on giving electrons and holes the same relaxation time. r²SCAN usually makes a gap too narrow.", "The bands have a gap of 0.29 eV, against a gap of 0.37 eV without spin–orbit coupling.", "Within 0.3 eV of their top, the valence bands have maxima at a point near k = (0.21, 0, −0.47) (2 valleys) and at the zone-boundary point k = (0, 0, 0.5) (one valley, 0.18 eV lower). Here k is in the reciprocal axes of the conventional cell. Valleys with a barrier of under 15 meV between them count as one. Where two bands cross, the interpolation can make the crossing look like a valley.", "The sums count the calculated bands' states within 1.2 eV of the band edges, with BoltzTraP2's limit on the Fermi function's argument (fd._FD_XMAX) set to 60. For the second set, our script finds the mean squared velocity at each energy in bins of 0.005 meV, on up to eight randomly shifted k-meshes.", "BoltzTraP2 interpolated the bands from 2,322 k-points that symmetry leaves distinct, and misses further points near the edges by about 1 meV. The crystal's lattice planes lie up to 9.8 Å apart, so each k-point near a band edge was put on a line of 12 across the zone, at right angles to those planes. As a check, the sums were repeated with lines of half as many, and with a Fourier series that is smoother from one line to the next, and on a coarser mesh of the interpolated bands, each time with other random shifts. That changes the given tables of Seebeck coefficients and conductivities by 2% or less, with a coefficient's size taken as at least 86 μV/K and at most 500.", "The undoped values hang on the gap, and the coefficient above all on the assumption that electrons and holes have the same relaxation time. At 300 K the two sets disagree even in its sign, so the bands alone don't settle it. At 300 K they hold only for a perfect crystal, since a real one's defects can outnumber so few carriers."]}, "run_times": {"this_property": ["r²SCAN single point, 2 runs (12 atoms): 12 s (30 k-points) and 28 s (120 k-points) on 4 vCPUs (AMD EPYC).", "r²SCAN single point with band energies (12 atoms, 60 k-points, bands at 137 k-points): 14 s on 16 vCPUs (AMD EPYC).", "r²SCAN single point with band energies, 2 runs (12 atoms, 60 k-points): 19 s (bands at 11 k-points) and 28 s (bands at 33 k-points) on 4 vCPUs (AMD EPYC).", "r²SCAN+SOC single point with band energies, 6 runs (12 atoms, 60 k-points): from 60 s (bands at 128 k-points) to 1.9 min (bands at 180 k-points) on 16 vCPUs, summing to 8.7 min.", "r²SCAN+SOC single point with band energies, 8 runs (12 atoms, 60 k-points): from 99 s to 9.3 min (both of those: bands at 202 k-points) on 16 vCPUs (Intel Xeon), summing to 28 min.", "BoltzTraP2, band interpolation and Boltzmann transport, 4 runs (12 atoms, 10 bands): from 38 s to 1.8 min (both of those: 2,322 irreducible k-points) on 4 vCPUs (Intel Xeon), summing to 5.0 min.", "BoltzTraP2, band interpolation and search for valleys (12 atoms, 10 bands, 708 irreducible k-points): 17 s on 4 vCPUs (Intel Xeon).", "Together these used 10 vCPU-hours."]}}